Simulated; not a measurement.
{"material": "amorphous SiO₂/largely crystalline HfO₂ with an oxide layer of 50% Ga and 50% Mo", "family": "dipole layers between amorphous silica and largely crystalline hafnia", "design": {"dopant": "Ga", "codopant": "Mo", "share": 50}, "added_cations_1e14_per_cm2": {"Ga": 3.63, "Mo": 3.63}, "method": "Learned potentials made this structure. NEP89 quenched the two films, and PET-MAD relaxed them, and then, with every mass set to 25 u, melted the middle of the stack at 5000 K, held it at 3200 K for 4.5 ps, cooled it to 1400 K in 9 ps and then to 100 K, and relaxed it. r²SCAN at 500 eV (PAW, Γ point, dipole correction) then relaxed it for up to 12 steps, towards 0.12 eV/Å. Atoms tagged 0 stayed where the potentials put them, and those tagged 2 moved as one body. The undoped stacks' and crystalline oxides' values were calculated beforehand in the DFT code, with the same PAW files. A threshold shift is the vacuum step of a blank, which is the same stack with a layer of HfO₂, less this stack's.", "check_against_measurements": "This method missed its check: for six elements, differences between mean shifts were 0.32 V off, where 0.25 was allowed and predicting no change gives 0.44. That supports a large change's direction, and not its size. The other quantities are unchecked. No measured shift was compared for Ga. No measured shift was compared for Mo.", "limits": "There is no silicon channel, gate metal or fixed charge, and the layer was put at the interface by hand. The potentials have no explicit long-range electrostatics. PET-MAD's energies favour large dipoles more than r²SCAN's do, so it probably exaggerates differences between layers. The slab's free faces can set its gap. The melt's height is fixed by an assumed volume for each oxide, which the added thickness mostly repeats.", "note": "This is one small glass. Its step scatters from glass to glass by 0.6 to 1.2 V, depending on the layer, so only the mean of many is a prediction. A state's shares are as the DFT code divides it among the atoms, and another division would give other shares.", "zero_of_the_shifts": "The blank only adds HfO₂ to HfO₂, which should shift nothing, yet its vacuum step lies 0.26 ± 0.05 V from that of the stack with no layer, for an unknown cause. So the zero of these shifts is unsure by about that much, and those from the blank were mostly more negative than the measured ones.", "threshold_shift_of_all_cells_V": {"mean": -0.004, "standard_error": 0.075, "cells": 128, "mean_from_the_stack_with_no_layer": 0.261}, "r2SCAN": {"vacuum_step_hafnia_less_silica_eV": -2.614, "slab_gap_eV": 3.164, "highest_filled_state_shares": {"O": 0.96, "Si": 0.03, "Hf": 0.0, "Mo": 0.0, "Ga": 0.01}, "lowest_empty_state_shares": {"O": 0.39, "Si": 0.01, "Hf": 0.04, "Mo": 0.55, "Ga": 0.01}, "threshold_shift_V": 1.607, "largest_force_left_eV_per_angstrom": 0.179, "dopants": {"Ga": {"effective_coordination_number": 3.87, "oxygen_bond_angstrom": 1.839, "share_of_its_oxygens_on_Si": 0.62, "share_of_its_oxygens_on_Hf": 0.15}, "Mo": {"effective_coordination_number": 3.81, "oxygen_bond_angstrom": 1.766, "share_of_its_oxygens_on_Si": 0.25, "share_of_its_oxygens_on_Hf": 0.38}}, "Si_O_Si_bridges": 42, "oxygens_on_one_Si": 12, "O_O_bonds": 0}, "structure_from_the_learned_potentials": {"cell_angstrom": [10.5, 10.5, 30.0], "elements": "O Si O Si O O O O O O Si O Si O O O O Si O Si O O O Si O O Si O O O O Si Si Si O O Si O Si O O O O O O O Si Si Si O Si O Si Si O Si O O O O Si O Si Si O O O O O O Si O O Hf O O Hf Hf Hf Hf O Hf O O Hf O Hf Hf Hf Hf O Hf O O O Hf O O Hf Hf O O O O O O O O O O O Hf Hf O O O O O Hf O Hf Hf O Hf Hf O O O Hf O O O O O O O Hf O O O O O O O Mo O Ga Mo O Ga O O O O Mo O O Ga O O O O O O O O O Ga O Mo", "tags": "01110011101001001010010001100110000011100011000111010000011110111111101121121222211212222111122112211222212212121121222121121112222112111112121111111111111111111111111111", "positions_angstrom": [[3.092, 1.121, 7.744], [8.226, 8.381, 10.898], [5.303, 5.691, 9.968], [5.902, 0.145, 14.107], [2.183, 6.984, 5.953], [3.866, 6.94, 7.994], [1.782, 10.268, 9.756], [9.692, 7.973, 10.257], [3.154, 9.063, 11.545], [9.058, 6.115, 8.662], [4.303, 8.029, 14.679], [5.565, 9.463, 7.586], [1.804, 0.98, 8.71], [0.298, 5.592, 10.509], [3.583, 2.873, 5.93], [0.832, 9.074, 6.591], [7.497, 1.251, 10.255], [8.568, 6.41, 7.152], [2.791, 8.589, 14.459], [7.041, 9.083, 8.147], [3.903, 4.361, 8.227], [7.539, 7.288, 11.841], [1.005, 6.893, 8.265], [4.42, 4.039, 6.713], [9.868, 6.897, 6.262], [6.992, 6.226, 14.576], [7.578, 0.616, 11.756], [9.535, 0.22, 5.583], [8.294, 2.97, 8.213], [0.918, 10.228, 12.312], [5.384, 9.226, 14.603], [8.001, 0.454, 6.116], [0.483, 0.132, 6.318], [3.167, 1.306, 6.139], [6.786, 10.088, 5.378], [8.024, 4.979, 6.529], [2.826, 2.712, 10.907], [5.83, 4.807, 12.393], [9.381, 2.862, 12.437], [7.524, 7.674, 7.394], [7.779, 2.079, 5.937], [0.487, 0.898, 7.765], [7.167, 8.812, 9.715], [9.105, 4.231, 13.228], [7.997, 10.326, 7.645], [5.934, 3.531, 6.92], [3.774, 6.914, 6.349], [8.061, 2.741, 9.821], [2.221, 10.326, 11.32], [2.056, 0.705, 14.473], [7.532, 3.424, 6.861], [4.342, 3.279, 10.752], [3.947, 5.738, 9.1], [5.308, 9.598, 5.989], [4.627, 8.132, 5.637], [0.841, 7.464, 6.741], [4.285, 0.281, 5.571], [6.899, 3.75, 10.232], [6.17, 0.257, 12.519], [8.467, 9.769, 11.724], [0.708, 0.73, 13.569], [4.343, 5.45, 5.885], [10.327, 6.693, 9.444], [5.574, 4.352, 10.884], [9.364, 3.013, 10.793], [1.986, 3.866, 11.685], [1.946, 2.368, 9.573], [2.794, 5.89, 10.191], [0.241, 2.175, 13.039], [1.712, 0.873, 5.506], [1.702, 5.406, 11.284], [4.4, 6.965, 15.838], [3.878, 3.128, 22.615], [6.788, 8.146, 19.12], [10.434, 1.354, 20.724], [9.079, 8.374, 24.57], [1.347, 8.485, 19.052], [10.376, 3.123, 24.198], [2.464, 8.376, 23.097], [5.128, 3.124, 24.199], [6.599, 10.124, 22.807], [6.864, 1.567, 19.137], [4.112, 3.724, 15.847], [9.128, 6.623, 22.612], [9.228, 10.113, 20.457], [9.078, 1.376, 24.569], [10.375, 6.623, 24.197], [10.377, 10.123, 24.199], [7.712, 1.374, 23.094], [1.644, 4.705, 19.081], [2.653, 8.385, 20.976], [4.033, 2.943, 20.506], [2.824, 3.043, 18.94], [9.128, 10.122, 22.612], [3.83, 8.376, 24.573], [6.947, 4.852, 18.971], [8.742, 1.211, 17.178], [3.829, 4.88, 24.574], [2.463, 4.877, 23.098], [3.92, 6.77, 20.471], [5.056, 8.601, 20.074], [1.02, 4.874, 24.62], [3.829, 1.377, 24.572], [9.079, 4.875, 24.57], [1.35, 6.626, 22.809], [8.976, 5.056, 16.257], [9.129, 3.124, 22.611], [6.272, 8.373, 24.618], [0.063, 10.156, 18.92], [6.601, 3.123, 22.809], [5.836, 1.916, 17.38], [5.127, 10.123, 24.199], [1.305, 1.34, 19.171], [8.089, 4.865, 20.963], [6.271, 1.373, 24.62], [1.271, 4.937, 17.032], [1.35, 3.124, 22.81], [1.35, 10.126, 22.81], [7.714, 4.874, 23.094], [7.95, 1.45, 20.932], [2.462, 1.375, 23.098], [9.387, 6.611, 20.516], [0.189, 5.014, 20.523], [7.712, 8.374, 23.095], [3.881, 10.118, 20.544], [3.049, 4.838, 20.84], [5.768, 3.443, 19.79], [3.878, 10.125, 22.614], [5.126, 6.623, 24.198], [6.599, 6.623, 22.807], [3.879, 6.627, 22.614], [0.316, 3.118, 18.942], [7.98, 8.307, 20.959], [1.021, 8.374, 24.622], [8.15, 3.158, 18.926], [2.659, 1.386, 20.967], [9.44, 3.172, 20.49], [5.644, 6.241, 19.698], [1.486, 1.068, 17.092], [1.021, 1.373, 24.622], [2.55, 6.66, 19.022], [6.271, 4.873, 24.62], [5.151, 1.102, 20.164], [10.487, 8.327, 20.592], [8.801, 0.022, 15.942], [2.616, 10.132, 19.053], [8.081, 4.734, 14.605], [5.479, 2.751, 15.818], [7.29, 0.285, 14.966], [6.072, 6.428, 16.249], [8.237, 1.733, 12.729], [0.218, 7.028, 15.405], [1.735, 6.367, 12.563], [4.995, 1.401, 14.627], [10.406, 6.048, 16.719], [6.253, 4.825, 17.13], [0.034, 6.862, 18.406], [6.253, 6.509, 12.841], [3.86, 10.275, 16.574], [10.131, 0.105, 14.653], [6.485, 7.865, 17.275], [1.504, 8.843, 16.971], [7.568, 10.111, 19.126], [8.889, 8.999, 16.671], [8.12, 6.548, 18.961], [4.571, 7.27, 13.212], [2.924, 1.269, 11.661], [2.742, 7.802, 12.724], [6.94, 3.337, 14.986], [2.239, 10.265, 16.123]]}, "structure_after_r2SCAN": {"cell_angstrom": [10.5, 10.5, 30.0], "elements": "O Si O Si O O O O O O Si O Si O O O O Si O Si O O O Si O O Si O O O O Si Si Si O O Si O Si O O O O O O O Si Si Si O Si O Si Si O Si O O O O Si O Si Si O O O O O O Si O O Hf O O Hf Hf Hf Hf O Hf O O Hf O Hf Hf Hf Hf O Hf O O O Hf O O Hf Hf O O O O O O O O O O O Hf Hf O O O O O Hf O Hf Hf O Hf Hf O O O Hf O O O O O O O Hf O O O O O O O Mo O Ga Mo O Ga O O O O Mo O O Ga O O O O O O O O O Ga O Mo", "tags": "01110011101001001010010001100110000011100011000111010000011110111111101121121222211212222111122112211222212212121121222121121112222112111112121111111111111111111111111111", "positions_angstrom": [[3.092, 1.121, 7.744], [8.284, 8.39, 10.867], [5.321, 5.674, 9.955], [6.198, 0.101, 14.095], [2.183, 6.984, 5.953], [3.866, 6.94, 7.994], [1.819, 10.273, 9.772], [9.735, 7.993, 10.212], [3.302, 9.077, 11.529], [9.058, 6.115, 8.662], [4.54, 8.031, 14.685], [5.565, 9.463, 7.586], [1.804, 0.98, 8.71], [0.322, 5.625, 10.541], [3.583, 2.873, 5.93], [0.832, 9.074, 6.591], [7.551, 1.249, 10.229], [8.568, 6.41, 7.152], [3.06, 8.671, 14.455], [7.041, 9.083, 8.147], [3.903, 4.361, 8.227], [7.639, 7.292, 11.837], [1.005, 6.893, 8.265], [4.42, 4.039, 6.713], [9.868, 6.897, 6.262], [7.19, 6.147, 14.537], [7.698, 0.619, 11.715], [9.535, 0.22, 5.583], [8.294, 2.97, 8.213], [1.095, 10.201, 12.394], [5.646, 9.207, 14.615], [8.001, 0.454, 6.116], [0.483, 0.132, 6.318], [3.167, 1.306, 6.139], [6.786, 10.088, 5.378], [8.024, 4.979, 6.529], [2.862, 2.731, 10.878], [5.87, 4.782, 12.387], [9.539, 2.845, 12.336], [7.524, 7.674, 7.394], [7.779, 2.079, 5.937], [0.487, 0.898, 7.765], [7.189, 8.821, 9.72], [9.298, 4.262, 13.048], [7.997, 10.326, 7.645], [5.934, 3.531, 6.92], [3.774, 6.914, 6.349], [8.113, 2.736, 9.805], [2.335, 10.319, 11.31], [2.366, 0.848, 14.424], [7.532, 3.424, 6.861], [4.386, 3.276, 10.721], [3.947, 5.738, 9.1], [5.308, 9.598, 5.989], [4.627, 8.132, 5.637], [0.841, 7.464, 6.741], [4.285, 0.281, 5.571], [6.978, 3.752, 10.277], [6.302, 0.257, 12.499], [8.58, 9.773, 11.686], [0.978, 0.802, 13.572], [4.343, 5.45, 5.885], [10.34, 6.687, 9.434], [5.618, 4.342, 10.868], [9.479, 2.959, 10.698], [2.039, 3.899, 11.663], [1.952, 2.372, 9.573], [2.811, 5.93, 10.188], [0.392, 2.175, 12.984], [1.712, 0.873, 5.506], [1.741, 5.448, 11.291], [4.681, 7.005, 15.882], [4.363, 2.957, 22.638], [7.215, 7.967, 19.162], [10.887, 1.173, 20.754], [9.563, 8.203, 24.593], [1.732, 8.35, 18.871], [10.86, 2.952, 24.221], [2.949, 8.205, 23.12], [5.612, 2.953, 24.222], [7.084, 9.953, 22.83], [7.334, 1.401, 19.065], [4.638, 3.849, 15.704], [9.612, 6.452, 22.635], [9.67, 9.948, 20.459], [9.563, 1.205, 24.592], [10.86, 6.452, 24.22], [10.861, 9.952, 24.222], [8.197, 1.203, 23.117], [2.126, 4.497, 19.062], [3.114, 8.226, 21.033], [4.522, 2.748, 20.512], [3.312, 2.847, 18.953], [9.612, 9.951, 22.635], [4.314, 8.206, 24.596], [7.374, 4.705, 18.973], [8.723, 0.969, 17.234], [4.314, 4.709, 24.597], [2.948, 4.706, 23.121], [4.315, 6.615, 20.479], [5.477, 8.416, 20.093], [1.504, 4.703, 24.643], [4.314, 1.206, 24.595], [9.564, 4.704, 24.593], [1.835, 6.455, 22.832], [9.493, 5.136, 16.004], [9.614, 2.953, 22.634], [6.757, 8.202, 24.641], [0.455, 10.043, 18.882], [7.085, 2.952, 22.832], [6.156, 1.983, 17.462], [5.611, 9.952, 24.222], [1.757, 1.165, 19.198], [8.544, 4.689, 20.997], [6.756, 1.202, 24.643], [1.764, 4.705, 17.062], [1.835, 2.953, 22.833], [1.835, 9.955, 22.833], [8.198, 4.703, 23.117], [8.405, 1.307, 20.912], [2.947, 1.204, 23.121], [9.807, 6.45, 20.569], [0.626, 4.918, 20.43], [8.197, 8.203, 23.118], [4.309, 9.94, 20.547], [3.502, 4.66, 20.85], [6.271, 3.278, 19.867], [4.363, 9.954, 22.637], [5.611, 6.452, 24.221], [7.084, 6.452, 22.83], [4.364, 6.456, 22.637], [0.785, 2.938, 19.003], [8.436, 8.134, 21.011], [1.506, 8.203, 24.645], [8.617, 3.026, 18.908], [3.126, 1.207, 20.997], [9.87, 3.004, 20.493], [6.062, 6.066, 19.723], [1.839, 1.057, 17.11], [1.506, 1.202, 24.645], [2.916, 6.516, 19.037], [6.756, 4.702, 24.643], [5.584, 0.908, 20.08], [10.927, 8.137, 20.465], [9.084, -0.104, 15.907], [3.042, 9.952, 19.046], [8.416, 4.766, 14.513], [5.96, 2.823, 15.871], [7.71, 0.04, 14.758], [6.347, 6.373, 16.237], [8.386, 1.738, 12.674], [1.125, 6.787, 15.214], [1.856, 6.419, 12.561], [5.486, 1.41, 14.745], [11.042, 5.908, 16.504], [6.658, 4.766, 17.128], [0.438, 6.898, 18.033], [6.39, 6.45, 12.818], [4.182, 10.333, 16.501], [10.519, 0.238, 14.809], [6.865, 7.733, 17.324], [1.853, 8.878, 16.867], [7.994, 9.908, 19.2], [9.248, 8.825, 16.483], [8.575, 6.386, 19.001], [4.738, 7.258, 13.228], [2.983, 1.29, 11.64], [2.929, 7.814, 12.724], [7.503, 3.258, 15.084], [2.571, 10.322, 16.034]]}, "run_times": ["melt and quench of 2 cells with the learned potential PET-MAD, 64 runs (170 atoms): 2,516 to 6,238 s each on 4 vCPUs (AMD EPYC, Intel Xeon).", "r²SCAN relaxation, 128 runs (170 atoms): 104 to 777 s each on 16 vCPUs (AMD EPYC, Intel Xeon).", "HSE06 single point, 4 runs (170 atoms): 717 to 987 s each on 16 vCPUs (AMD EPYC, Intel Xeon)."]}